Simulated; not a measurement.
{"formula": "Li2SrMgCl6", "space_group": "R3", "property": "relaxed structure and formation energy", "method": {"name": "r²SCAN", "program": "dft", "known_error": "On oxides and halides in our tests, it missed measured formation enthalpies by 0.07 eV per atom and volumes by 1% on average. Its competing phases and elements may have used any of our builds. Put on one zero, their energies agreed within 0.13 meV per atom in nine of ten, but about one magnetic run in fifty ended in another state."}, "notes": ["A learned potential took the relaxation's first steps, and DFT finished it. No distortion of lower symmetry was looked for, except any that an order of spins or orbitals brings, so the crystal may be unstable against one.", "The hull is built from a list of measured and predicted phases of these elements, in the same method. Most of those were relaxed by a learned potential and then loosely by DFT, which in a few left the potential's cell as it was.", "A label such as Li1 counts that element's sites, in the structure's order.", "The formation energy is relative to bcc Li, fcc Sr (ferromagnetic in r²SCAN, unlike the real metal; the moments lower that metal by about 8 meV per Sr atom), hcp Mg and Cl₂ molecules.", "Our list of phases has no other structure of this formula, so none was compared.", "The gap of a halide in r²SCAN is typically 25 to 35% too narrow, by our tests."], "values": {"formation_energy_eV_per_atom": -2.288, "energy_above_hull_meV_per_atom": 49, "cohesive_energy_eV_per_atom": 3.73, "band_gap_eV": 6.31, "gap_is_direct": true, "least_direct_gap_eV": 6.31, "density_g_per_cm3": 2.47, "volume_Å3_per_atom": 22.75, "magnetic_order": "none", "dimensions_of_bonding": 3, "is_polar": true, "nearest_neighbours_Å": {"Li–Cl": 2.44, "Mg–Cl": 2.52, "Sr–Cl": 2.84}, "neighbours": {"Li1": "6 Cl (3 at 2.44 and 3 at 2.77 Å) [LiCl₆ octahedron, uneven bonds, angles 81 to 99°]", "Li2": "6 Cl (3 at 2.51 and 3 at 2.79 Å) [LiCl₆ octahedron, uneven bonds, angles 74 to 100°]", "Sr": "6 Cl (3 at 2.84 and 3 at 2.93 Å) [SrCl₆ octahedron, angles 81 to 103°]", "Mg": "6 Cl (3 at 2.52 and 3 at 2.53 Å) [MgCl₆ octahedron, angles 83 to 97°]", "Cl1": "2 Li at 2.51 and 2.77 Å, 1 Mg at 2.52 Å and 1 Sr at 2.93 Å", "Cl2": "2 Li at 2.44 and 2.79 Å, 1 Mg at 2.53 Å and 1 Sr at 2.84 Å"}, "shortest_distances_of_other_pairs_Å": {"Li–Mg": 3.61, "Li–Sr": 3.65}, "lowest_mixture_of_other_formulas": [{"formula": "Li2MgCl4", "space_group": "Imma", "share_of_atoms": 0.7, "formation_energy_eV_per_atom": -2.116, "structure_is_from": "the Materials Project"}, {"formula": "SrCl2", "space_group": "Fm-3m", "share_of_atoms": 0.3, "formation_energy_eV_per_atom": -2.853, "structure_is_from": "the Materials Project"}], "energy_above_that_mixture_meV_per_atom": 49}, "structure": {"cell": {"a": 6.598, "c": 18.106}, "sites": [["Li", "3a", 0, 0, 0], ["Li", "3a", 0, 0, 0.4916], ["Sr", "3a", 0, 0, 0.2015], ["Mg", "3a", 0, 0, 0.6912], ["Cl", "9b", 0.0001, 0.3366, 0.4271], ["Cl", "9b", 0.0181, 0.6206, 0.2683]], "relaxed_in": "r²SCAN", "before_relaxation": {"source": "a calculated one from the Alexandria database", "space_group": "R3", "cell": {"a": 6.667, "c": 18.243}, "sites": [["Li", "3a", 0, 0, 0], ["Li", "3a", 0, 0, 0.492], ["Sr", "3a", 0, 0, 0.2027], ["Mg", "3a", 0, 0, 0.6932], ["Cl", "9b", 0.0007, 0.3377, 0.4292], ["Cl", "9b", 0.02, 0.6248, 0.2708]]}}, "notes_on_the_results": {"notes": ["Through its 6 Cl, Li1 shares a face with 1 Sr, edges with 3 Mg, and corners with 6 Li (Li–Cl–Li 129 to 143°) and 3 Sr. Through its 6 Cl, Li2 shares a face with 1 Mg, edges with 3 Sr, and corners with 6 Li (Li–Cl–Li 129 to 143°) and 3 Mg. Through its 6 Cl, Sr shares a face with 1 Li, edges with 3 Li, and corners with 3 Li and 6 Mg. Through its 6 Cl, Mg shares a face with 1 Li, edges with 3 Li, and corners with 3 Li and 6 Sr.", "No moments survive from a start with parallel spins.", "The band gap is direct, at Γ."]}, "run_times": {"relaxation_and_ground_state": ["The learned potential PET-MAD, first guess at the structure, which DFT may not use (10 atoms): 18 s on 4 vCPUs (Intel Xeon).", "r²SCAN single point, 2 runs (10 atoms): 10 s (200 k-points) and 14 s (50 k-points, spin-polarised) on 4 vCPUs (Intel Xeon).", "r²SCAN relaxation (10 atoms, 50 k-points, 4 steps): 14 s on 4 vCPUs (Intel Xeon).", "r²SCAN single point with band energies, 2 runs (10 atoms, 50 k-points): 10 s (bands at 3 k-points) and 22 s (bands at 63 k-points) on 4 vCPUs (Intel Xeon).", "Together these used 5.9 vCPU-minutes."]}}